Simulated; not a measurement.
{"formula": "Sr3Ga4Sn4", "space_group": "Immm", "property": "electric field gradients and quadrupole couplings", "method": {"name": "r²SCAN", "program": "dft", "known_error": "In our tests on 74 crystals, 83 quadrupole couplings of various elements lay typically 10% from the measured ones, and within 25% four times in five, though small ones can be far off."}, "notes": ["The gradients are for atoms at rest. Vzz is the tensor's principal value of largest size. A coupling is the size of eQVzz/h, for the isotope's tabulated quadrupole moment Q (Stone, IAEA, INDC(NDS)-0833, 2021). A site's number counts its element's sites in the structure's order.", "Spin–orbit coupling is left out, which can move the gradients at and beside Sn. In our tests it moved some heavy elements' by next to nothing, and Bi's in Bi₂Se₃ by over half."], "caution": "Some of these results are doubtful; see the notes after them.", "values": {"sites": {"Sr1": {"Vzz_1e21_V_per_m2": 0.99, "asymmetry": 0.16, "isotope": "87Sr", "quadrupole_coupling_size_MHz": 7.27, "highest_NQR_line_MHz": 1.21}, "Sr2": {"Vzz_1e21_V_per_m2": -1.06, "asymmetry": 0.69, "isotope": "87Sr", "quadrupole_coupling_size_MHz": 7.84, "highest_NQR_line_MHz": 1.25}, "Ga1": {"Vzz_1e21_V_per_m2": -3.66, "asymmetry": 0.71, "Vzz_axis": "along c (towards a neighbouring Ga)", "isotope": "69Ga", "quadrupole_coupling_size_MHz": 15.2, "highest_NQR_line_MHz": 8.19}, "Ga2": {"Vzz_1e21_V_per_m2": 2.47, "asymmetry": 0.66, "Vzz_axis": "along b", "isotope": "69Ga", "quadrupole_coupling_size_MHz": 10.2, "highest_NQR_line_MHz": 5.46}, "Sn1": {"Vzz_1e21_V_per_m2": -13.9, "asymmetry": 0.49}, "Sn2": {"Vzz_1e21_V_per_m2": -12.0, "asymmetry": 0.21}}}, "structure": {"cell": {"a": 4.647, "b": 5.064, "c": 26.09}, "sites": [["Sr", "2a", 0, 0, 0], ["Sr", "4j", 0.5, 0, 0.1429], ["Ga", "4i", 0, 0, 0.454], ["Ga", "4j", 0.5, 0, 0.3026], ["Sn", "4i", 0, 0, 0.2474], ["Sn", "4j", 0.5, 0, 0.4039]], "relaxed_in": "r²SCAN", "starting_structure": "a calculated one from the Alexandria database"}, "ground_state": {"method": "r²SCAN", "program": "dft", "energy_above_hull_meV_per_atom": 87, "magnetic_order": "none"}, "notes_on_the_results": {"notes": ["By Löwdin's projections, Ga1's p orbital along the axis of Vzz holds 0.77 electrons, and the two across it 0.78 each on average; Ga2's p orbital along the axis of Vzz holds 0.74 electrons, and the two across it 0.76 each on average. These counts move charge from anions to cations, so they compare only between sites with like neighbours, and to about 0.03 electron. In our tests an imbalance of under 0.2 electron followed the gradient poorly.", "At Sr1, Sr2, Sn1 and Sn2, a coarser mesh of k-points may change the gradient by up to a quarter, or by 0.04 × 10²¹ V/m² where it is small."]}, "run_times": {"this_property": ["r²SCAN single point with electric field gradients (11 atoms, 675 k-points): 22 s on 16 vCPUs (Intel Xeon).", "r²SCAN single point with electric field gradients (11 atoms, 288 k-points): 36 s on 4 vCPUs (AMD EPYC).", "r²SCAN single point (11 atoms, 288 k-points): 52 s on 4 vCPUs (AMD EPYC).", "Together these used 12 vCPU-minutes."]}}